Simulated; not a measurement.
{"formula": "Pb8Te", "space_group": "I4/mmm", "property": "relaxed structure and formation energy", "method": {"name": "r²SCAN", "program": "dft", "known_error": "On alloys and other crystals with few anions or none in our tests, it missed measured formation enthalpies by 0.05 eV per atom and volumes by 1.5% on average. Its competing phases and elements may have used any of our builds. Put on one zero, their energies agreed within 0.13 meV per atom in nine of ten, but about one magnetic run in fifty ended in another state."}, "notes": ["A learned potential took the relaxation's first steps, and DFT finished it. No distortion of lower symmetry was looked for, except any that an order of spins or orbitals brings, so the crystal may be unstable against one.", "The hull is built from a list of measured and predicted phases of these elements, in the same method. Most of those were relaxed by a learned potential and then loosely by DFT, which in a few left the potential's cell as it was.", "Without spin–orbit coupling, which lowers free atoms of Tl, Pb, Bi and Po, the cohesive energy is too high.", "The states at the Fermi level are averaged over about 0.1 eV.", "A label such as Pb1 counts that element's sites, in the structure's order.", "The formation energy is relative to fcc Pb and trigonal Te.", "Our list of phases has no other structure of this formula, so none was compared."], "caution": "Some of these results are doubtful; see the notes after them.", "values": {"formation_energy_eV_per_atom": -0.007, "energy_above_hull_meV_per_atom": 105, "cohesive_energy_eV_per_atom": 2.76, "band_gap_eV": 0.0, "states_at_fermi_level_per_eV_per_atom": 0.53, "unenhanced_sommerfeld_coefficient_mJ_per_K2_per_mol_of_atoms": 1.24, "density_g_per_cm3": 10.56, "volume_Å3_per_atom": 31.21, "magnetic_order": "none", "formation_energy_with_spin_orbit_eV_per_atom": -0.005, "band_gap_with_spin_orbit_eV": 0.0, "states_at_fermi_level_with_spin_orbit_per_eV_per_atom": 0.55, "dimensions_of_bonding": 3, "is_polar": false, "nearest_neighbours_Å": {"Pb–Pb": 3.47, "Pb–Te": 3.5}, "neighbours": {"Pb1": "10 Pb at 3.47 to 3.56 Å and 2 Te at 3.58 Å", "Pb2": "11 Pb (2 at 3.47, 1 at 3.50 and 8 at 3.55 Å) and 1 Te at 3.50 Å", "Te": "12 Pb (4 at 3.50 and 8 at 3.58 Å) [TePb₁₂ cuboctahedron]"}, "lowest_mixture_of_other_formulas": [{"formula": "Pb", "share_of_atoms": 0.778}, {"formula": "PbTe", "space_group": "Fm-3m", "share_of_atoms": 0.222, "formation_energy_eV_per_atom": -0.504, "structure_is_from": "the Materials Project"}], "energy_above_that_mixture_meV_per_atom": 105}, "structure": {"cell": {"a": 10.508, "c": 5.087}, "sites": [["Pb", "8h", 0.3304, 0.3304, 0], ["Pb", "8i", 0.3334, 0, 0], ["Te", "2a", 0, 0, 0]], "relaxed_in": "r²SCAN", "before_relaxation": {"source": "a calculated one from the Alexandria database", "space_group": "I4/mmm", "cell": {"a": 10.483, "c": 5.166}, "sites": [["Pb", "8h", 0.3312, 0.3312, 0], ["Pb", "8i", 0.3331, 0, 0], ["Te", "2a", 0, 0, 0]]}}, "notes_on_the_results": {"notes": ["The values with spin–orbit coupling rest on a further run, with no atom moved. All the others leave it out. The coupling's change in the states at the Fermi level is only rough, above all near a band's edge, since its tetrahedra aren't corrected for the bands' curvature.", "In a separate calculation of its elastic constants at 0 K, a strain lowered the structure's energy, so it came out mechanically unstable. These values are for it undistorted.", "No moments survive from a start with parallel spins."]}, "run_times": {"relaxation_and_ground_state": ["The learned potential PET-MAD, first guess at the structure, which DFT may not use (9 atoms): 9 s on 4 vCPUs (Intel Xeon).", "r²SCAN single point, 2 runs (9 atoms): 9 s (160 k-points, light settings) and 10 s (45 k-points, spin-polarised) on 4 vCPUs (Intel Xeon).", "r²SCAN single point (9 atoms, 160 k-points, spin-polarised, light settings): 15 s on 16 vCPUs (Intel Xeon).", "r²SCAN relaxation, 2 runs (9 atoms): 19 s (320 k-points, 4 steps) and 34 s (160 k-points, 9 steps) on 4 vCPUs (Intel Xeon 6975P-C).", "r²SCAN single point with band energies (9 atoms, 160 k-points, bands at 129 k-points): 30 s on 4 vCPUs (Intel Xeon 6975P-C).", "r²SCAN single point with density of states (9 atoms, 81 k-points, 648-point k-mesh for the density of states): 15 s on 4 vCPUs (AMD EPYC).", "r²SCAN+SOC single point with density of states (9 atoms, 81 k-points, 648-point k-mesh for the density of states): 3 s on one H100 GPU.", "Together these used 12 vCPU-minutes and 3 s of an H100."]}}